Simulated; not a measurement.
{"material": "amorphous Zr₄₈Al₃₂Hf₂₀ oxide", "family": "amorphous high-κ oxides", "design": {"base": "Zr", "second": "Hf", "second_percent": 20, "third": "Al", "third_percent": 32, "fourth": null, "fourth_percent": 0, "nitrogen": 0}, "nominal_atomic_percent": {"Al": 11.27, "Hf": 7.04, "O": 64.79, "Zr": 16.9}, "method": "One cell of this glass, which learned potentials quenched from the melt and DFT then relaxed. One cell's values scatter about the glass's. Springs kept the hot anions from pairing. So fast a quench leaves more disorder than a real glass has, and the composition may really crystallise or unmix. VASP then calculated the cells in r²SCAN+rVV10 at one k-point, without spin. A cell counts as relaxed if no force is over 0.15 eV/Å. A learned potential proposes how the ions follow a strain or a field, and directions in which it slides are pinned. That can leave one cell's modulus a fifth too high. The moduli are Voigt's averages, an upper bound. Neighbours are counted within 1.32 times the cation's usual distance to its three nearest anions, and their means are over the cations. The mean bond length averages each kind of bond's median. The formation energy is from the elements' crystals and molecules, whose runs had their own cutoff and k-meshes, with no correction. The electrons' responses are plain r²SCAN's. The spectrum is of independent electrons on a finer mesh, with the empty bands raised by HSE06's shift. Tauc's line is fitted where α is 30,000 to 200,000 per cm, and no gap is given where it ends well below the cells' lowest transitions. The index is at 633 nm, from ε∞ in a finite field, with that spectrum's dispersion.", "check_against_measurements": {"summary": "Against measurements on dense films and bulk glasses of oxides and oxynitrides, this method's mean error, and its root-mean-square error in a change, were: density 1% low and 5% (45 cases); Young's modulus 18% low and 21% (29 cases); index 1% high and 3% (34 cases); dielectric constant κ 3% low and 37% (76 cases); Tauc gap 13% low and 23% (31 cases, and 1 with no value). Over amorphous materials of all sorts, they were 1% high and 2% for 50 bond lengths, and 1% high and 13% for 53 coordination numbers. No formation energy or thermal conductivity was compared.", "properties": {"density": {"bar": "met", "least_change_taken_as_resolved": "12%"}, "Young's modulus": {"bar": "missed, with an error in a change of 21% (23% among films), against a bar of 11% and 64% for predicting no change", "least_change_taken_as_resolved": "26%"}, "refractive index": {"bar": "missed, with an error in a change of 4.1% among films, against a bar of 3.5% and 19% for predicting no change", "least_change_taken_as_resolved": "7%"}, "dielectric constant κ": {"bar": "missed, with an error in a change of 37% (45% among films), against a bar of 15% and 90% for predicting no change", "least_change_taken_as_resolved": "57%"}, "Tauc gap": {"bar": "missed, with an error in a change of 23%, against a bar of 9% and 39% for predicting no change", "least_change_taken_as_resolved": "26%"}, "mean bond length": {"bar": "missed, with an error in a change of 2.7% among films, against a bar of 2% and 22% for predicting no change", "least_change_taken_as_resolved": "4%"}, "mean coordination number": {"bar": "missed, with an error in a change of 13% (15% among films), against a bar of 10% and 69% for predicting no change", "least_change_taken_as_resolved": "17%"}}}, "known_limit": "In the comparison with measurements, five of nine films with much La or Zr had a calculated κ of 1.6 to 1.8 times the measured one, though two of LaLuO₃ had a third too little. So a rise in κ that comes from adding either may not be real.", "atoms_in_the_cell": {"Al": 12, "Hf": 7, "O": 66, "Zr": 17}, "density_g_per_cm3": 5.644, "youngs_modulus_gpa": 149.07, "mean_coordination": 5.778, "mean_bond_length_angstrom": 2.036, "formation_energy_ev_per_atom": -3.535, "bulk_modulus_gpa": 128.158, "shear_modulus_gpa": 57.065, "failures": [], "structure_from_the_learned_potential": {"cubic_cell_side_angstrom": 10.722, "positions_angstrom": {"Al": [[6.873, 6.738, 6.722], [1.679, 2.662, 2.321], [5.325, 7.859, 9.194], [5.489, 5.963, 4.451], [7.778, 7.671, 0.36], [9.17, 8.992, 5.973], [9.056, 0.393, 4.458], [4.755, 6.74, 1.406], [2.885, 4.519, 0.22], [1.53, 4.88, 8.74], [7.274, 5.942, 2.418], [10.353, 2.776, 5.735]], "Hf": [[10.197, 10.003, 9.971], [4.72, 0.281, 3.521], [4.146, 9.831, 6.515], [4.626, 3.319, 2.267], [7.613, 3.92, 7.356], [4.38, 4.979, 7.55], [10.018, 8.574, 2.367]], "O": [[0.265, 5.997, 8.231], [5.417, 6.714, 7.893], [6.255, 10.103, 2.463], [7.912, 8.29, 7.243], [3.345, 4.611, 9.254], [2.782, 2.879, 0.873], [4.945, 9.285, 8.265], [5.941, 5.166, 6.058], [8.983, 8.079, 4.382], [3.994, 5.145, 1.398], [10.377, 7.68, 6.358], [5.321, 9.568, 4.863], [9.306, 2.128, 4.446], [3.729, 5.969, 4.461], [7.998, 7.638, 2.173], [6.518, 6.211, 0.688], [3.586, 3.582, 6.231], [0.639, 0.746, 9.176], [0.623, 9.071, 0.774], [4.409, 7.583, 10.611], [6.367, 0.388, 10.243], [9.38, 1.091, 0.187], [0.161, 4.362, 5.245], [2.406, 5.665, 7.131], [1.335, 5.272, 10.588], [7.73, 2.78, 9.099], [8.804, 0.124, 8.567], [6.011, 4.621, 3.196], [7.478, 2.055, 2.236], [1.289, 6.452, 4.654], [3.059, 9.889, 3.66], [4.46, 1.321, 1.817], [5.634, 3.414, 7.848], [0.989, 3.204, 8.514], [2.859, 3.464, 3.441], [2.117, 10.263, 6.944], [5.612, 3.204, 0.374], [3.729, 0.879, 5.445], [10.392, 6.585, 2.578], [7.536, 5.423, 8.841], [6.429, 7.332, 5.169], [5.432, 2.223, 4.01], [9.181, 6.709, 10.522], [3.388, 10.43, 0.009], [6.951, 8.345, 9.66], [9.553, 3.958, 10.273], [5.695, 7.048, 2.924], [3.718, 1.589, 8.6], [9.398, 2.896, 7.198], [3.042, 8.167, 5.968], [0.371, 3.756, 2.129], [8.262, 4.627, 1.624], [8.269, 5.296, 3.971], [10.407, 8.559, 8.669], [1.138, 1.902, 5.931], [8.502, 5.789, 6.627], [3.162, 7.637, 1.977], [8.955, 10.347, 2.868], [1.242, 1.202, 3.145], [5.871, 0.53, 7.058], [10.308, 10.394, 5.494], [7.14, 2.838, 5.695], [0.821, 8.922, 3.674], [7.845, 10.153, 5.292], [8.723, 9.289, 0.529], [2.308, 8.046, 9.07]], "Zr": [[2.259, 4.642, 5.043], [7.012, 8.768, 3.862], [1.49, 7.659, 7.351], [9.25, 6.864, 8.438], [4.541, 1.331, 10.443], [10.325, 5.152, 1.057], [2.606, 7.822, 3.91], [7.371, 4.263, 10.52], [5.201, 2.23, 6.162], [9.771, 2.296, 9.21], [1.93, 1.439, 7.821], [1.493, 0.107, 4.711], [7.627, 3.292, 3.759], [9.931, 6.224, 4.794], [6.982, 10.172, 8.386], [7.76, 0.403, 1.211], [2.62, 8.688, 0.215]]}}, "structure_relaxed_by_dft": {"cubic_cell_side_angstrom": 10.714, "positions_angstrom": {"Al": [[6.862, 6.726, 6.727], [1.671, 2.652, 2.308], [5.32, 7.856, 9.19], [5.487, 5.952, 4.455], [7.772, 7.662, 0.361], [9.163, 8.992, 5.97], [9.045, 0.395, 4.452], [4.752, 6.723, 1.412], [2.879, 4.513, 0.218], [1.537, 4.892, 8.716], [7.278, 5.934, 2.422], [10.344, 2.773, 5.729]], "Hf": [[10.198, 10.006, 9.971], [4.714, 0.284, 3.515], [4.14, 9.829, 6.509], [4.619, 3.312, 2.276], [7.608, 3.918, 7.358], [4.365, 4.982, 7.538], [10.011, 8.578, 2.358]], "O": [[0.271, 6.015, 8.234], [5.42, 6.703, 7.898], [6.253, 10.096, 2.464], [7.905, 8.29, 7.242], [3.347, 4.614, 9.249], [2.773, 2.87, 0.859], [4.95, 9.271, 8.248], [5.932, 5.155, 6.061], [8.968, 8.08, 4.38], [3.987, 5.131, 1.405], [10.362, 7.677, 6.348], [5.311, 9.558, 4.859], [9.294, 2.128, 4.444], [3.728, 5.947, 4.47], [7.987, 7.638, 2.17], [6.517, 6.199, 0.694], [3.574, 3.57, 6.228], [0.644, 0.747, 9.161], [0.629, 9.075, 0.772], [4.421, 7.578, 10.615], [6.365, 0.392, 10.228], [9.378, 1.085, 0.182], [0.146, 4.361, 5.24], [2.399, 5.663, 7.122], [1.335, 5.275, 10.575], [7.722, 2.773, 9.093], [8.803, 0.119, 8.56], [6.001, 4.612, 3.199], [7.465, 2.056, 2.218], [1.286, 6.434, 4.632], [3.064, 9.861, 3.661], [4.441, 1.316, 1.816], [5.625, 3.418, 7.848], [0.997, 3.211, 8.499], [2.853, 3.444, 3.432], [2.105, 10.24, 6.931], [5.598, 3.197, 0.375], [3.719, 0.88, 5.431], [10.371, 6.588, 2.583], [7.534, 5.422, 8.844], [6.414, 7.326, 5.178], [5.435, 2.216, 4.003], [9.184, 6.712, 10.52], [3.397, 10.416, 0.007], [6.946, 8.344, 9.659], [9.546, 3.957, 10.271], [5.69, 7.035, 2.928], [3.723, 1.56, 8.563], [9.394, 2.901, 7.189], [3.054, 8.153, 5.972], [0.377, 3.767, 2.14], [8.258, 4.614, 1.632], [8.245, 5.302, 3.974], [10.414, 8.568, 8.65], [1.14, 1.904, 5.902], [8.488, 5.786, 6.625], [3.164, 7.613, 1.986], [8.959, 10.348, 2.861], [1.236, 1.183, 3.114], [5.867, 0.533, 7.045], [10.293, 10.39, 5.488], [7.136, 2.851, 5.692], [0.818, 8.908, 3.675], [7.833, 10.145, 5.288], [8.722, 9.28, 0.53], [2.321, 8.026, 9.083]], "Zr": [[2.242, 4.621, 5.038], [6.994, 8.754, 3.863], [1.48, 7.697, 7.365], [9.241, 6.868, 8.434], [4.538, 1.332, 10.424], [10.32, 5.16, 1.055], [2.616, 7.801, 3.926], [7.354, 4.246, 10.522], [5.195, 2.233, 6.159], [9.769, 2.3, 9.201], [1.922, 1.453, 7.799], [1.486, 0.09, 4.686], [7.628, 3.292, 3.749], [9.925, 6.231, 4.781], [6.981, 10.168, 8.363], [7.747, 0.398, 1.201], [2.625, 8.674, 0.24]]}}, "run_times": ["melt and quench on the learned potential PET-MAD-S 1.6 (with VASP's single points, to correct its pressure), 6 runs (97 to 102 atoms): 3,259 to 6,197 s each on 4 vCPUs (AMD EPYC, Intel Xeon).", "r²SCAN+rVV10 relaxation in VASP, 6 runs (97 to 102 atoms): 279 to 455 s each on 16 vCPUs (AMD EPYC).", "r²SCAN response to a field in VASP, 4 runs (97 to 102 atoms): 708 to 1,761 s each on 16 vCPUs (AMD EPYC, Intel Xeon).", "r²SCAN+rVV10 force constants in VASP, 4 runs (97 to 102 atoms): 437 to 647 s each on 16 vCPUs (AMD EPYC, Intel Xeon).", "r²SCAN+rVV10 elastic constants in VASP, 6 runs (97 to 102 atoms): 722 to 1,488 s each on 16 vCPUs (AMD EPYC, Intel Xeon).", "HSE06 levels in VASP, 4 runs (97 to 102 atoms): 167 to 278 s each on 16 vCPUs (AMD EPYC, Intel Xeon).", "r²SCAN optical spectrum in VASP, 4 runs (97 to 102 atoms): 514 to 1,054 s each on 16 vCPUs (AMD EPYC, Intel Xeon)."]}